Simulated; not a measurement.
{"formula": "Ta2Nb5W5", "space_group": "C2/m", "property": "Bader charges", "method": {"name": "r²SCAN, with Bader's analysis of the density", "program": "our DFT code", "known_error": "In our tests on over 100 crystals, our DFT code's and VASP's mean charges of an element differed by 0.01 e in the median, and by about 0.3 e at most, in perchlorates, where our DFT code's match a calculation with all the electrons."}, "notes": ["Sites are numbered by element in the order of the structure's list, and are given only where an element's atoms differ by 0.05 e or more.", "A Bader charge is not an oxidation state: in a salt it's usually smaller, and in an alloy it also counts how the atoms share the space.", "Our own script averages the atoms' charges, and gives any maximum of the density on a bond between two like atoms of a non-metal or metalloid to those atoms.", "Electrons between the atoms, as in an electride, count as an atom's unless the density has a maximum there.", "The values leave out spin–orbit coupling."], "structure": {"cell": {"a": 13.693, "b": 3.223, "c": 10.326, "beta": 116.35}, "sites": [["Ta", "4i", 0.4132, 0, 0.7508], ["Nb", "2a", 0, 0, 0], ["Nb", "4i", 0.085, 0, 0.7506], ["Nb", "4i", 0.1652, 0, 0.5042], ["W", "2d", 0, 0.5, 0.5], ["W", "4i", 0.2492, 0, 0.2441], ["W", "4i", 0.3297, 0, 0.9966]], "relaxed_in": "r²SCAN", "starting_structure": "a calculated one from the Alexandria database"}, "values": {"mean_charges_e": {"Ta": 0.19, "Nb": 0.48, "W": -0.56}, "charges_of_unlike_sites_e": {"Nb1": 0.45, "Nb2": 0.56, "Nb3": 0.43, "W1": -0.78, "W2": -0.59, "W3": -0.43}, "mean_basin_volumes_Å3": {"Ta": 17.0, "Nb": 15.3, "W": 18.8}}, "ground_state": {"method": "r²SCAN", "program": "our DFT code", "energy_above_hull_meV_per_atom": 33, "magnetic_order": "none"}, "run_times": {"this_property": ["Our DFT code, r²SCAN single point with Bader charges (12 atoms, 450 k-points): 26 s on 16 vCPUs (AMD EPYC)."]}}